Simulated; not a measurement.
{"material": "Cu₆Sn₅ with Zn on 2 of 12 Cu sites", "family": "alloyed compounds of solder joints and wire bonds", "design": {"compound": "Cu6Sn5", "pad_additive": "Zn", "pad_percent": 20, "solder_additive": "none", "solder_percent": 20}, "formula": "Cu5ZnSn5", "started_from": "a measured structure of the plain compound (Larsson et al., Acta Crystallographica B, 1994; Crystallography Open Database 2101211)", "space_group_of_that_start": "C2/c", "method": "r²SCAN, at 0 K, with the cell and atoms relaxed and without spin–orbit coupling", "check_against_measurements": {"summary": "For plain compounds the change of volume passed its check against diffraction, where differences between two missed by 1.6 percentage points (root mean square, 106 crystals), or 2.1 for those of Fe and Co (19). So did an additive's effect on it in alloys without Fe or Co, missing by 0.8 in 10 series. The heat was compared with calorimetry on 52 crystals, and on 11 additions, whose effects it missed by 3.7 kJ for each mole of atoms, against a bar of 2.5, and the energy above rivals is unchecked.", "properties": {"change of volume": {"bar": "missed, with an error in an additive's effect of 1.01 percentage points in alloys with Fe or Co, the only ones that missed, against a bar of 1 and 1.7 for predicting no change", "least_change_taken_as_resolved": "2.2 percentage points"}, "heat of reaction": {"bar": "missed, with an error in a change of 11 kJ for each mole of atoms, against a bar of 8 and 27 for predicting no change", "least_change_taken_as_resolved": "11.1 kJ/mol of atoms"}}}, "warnings": "The compound is in the lowest of the ordered structures that were tried, which isn't always the one that is known, and it may form only when hot or under pressure. Most measured compounds of Cu, Ni, Fe and Co give out more heat than is calculated, so a positive heat needn't mean that one doesn't form. The rivals are the elements and a list of binary compounds, calculated in the same way, with no solid solutions or ternary compounds. Phonons aren't tested.", "volume_change_on_forming_from_the_solid_elements_percent": -4.74, "heat_of_formation_kJ_per_mole_of_atoms": -2.42, "energy_above_its_rivals_kJ_per_mole_of_atoms": 3.33, "rivals_lowest_mixture_by_shares_of_the_atoms": {"Sn": 0.057, "Cu5Zn8": 0.148, "CuSn": 0.795}, "largest_move_of_an_atom_on_relaxing_angstrom": 0.09, "largest_strain_of_the_cells_shape_percent": 0.9, "passes_the_test_of_stability": true, "test_of_stability": "On relaxing, no atom moves by over 0.6 Å and the cell's shape strains by at most 12%. The crystal also lies at most 5 kJ for each mole of atoms above its rivals, or, if the compound without additives already lies above its own rivals, at most 5 kJ more than that.", "volume_cubic_angstrom_per_atom": 18.139, "density_g_per_cm3": 8.128, "structure_before_relaxing": {"cell_angstrom": [[5.5518, -3.6663, 0.0], [5.5518, 3.6663, 0.0], [-1.5165, 0.0, 9.7845]], "symbols": ["Zn", "Zn", "Cu", "Cu", "Cu", "Cu", "Cu", "Cu", "Cu", "Cu", "Cu", "Cu", "Sn", "Sn", "Sn", "Sn", "Sn", "Sn", "Sn", "Sn", "Sn", "Sn"], "fractional_positions": [[0.0, 0.0, 0.0], [0.0, 0.0, 0.5], [0.8333, 0.1667, 0.25], [0.1667, 0.8333, 0.75], [0.6138, 0.5862, 0.2], [0.3862, 0.4138, 0.8], [0.4138, 0.3862, 0.3], [0.5862, 0.6138, 0.7], [0.189, 0.2028, 0.8917], [0.811, 0.7972, 0.1083], [0.7972, 0.811, 0.6083], [0.2028, 0.189, 0.3917], [0.1943, 0.8057, 0.25], [0.8057, 0.1943, 0.75], [0.7611, 0.4555, 0.4666], [0.2389, 0.5445, 0.5334], [0.5445, 0.2389, 0.0334], [0.4555, 0.7611, 0.9666], [0.0449, 0.3783, 0.1442], [0.9551, 0.6217, 0.8558], [0.6217, 0.9551, 0.3558], [0.3783, 0.0449, 0.6442]]}, "structure_after_relaxing": {"cell_angstrom": [[5.52, -3.6843, 0.0331], [5.52, 3.6843, 0.0331], [-1.4497, 0.0, 9.8021]], "symbols": ["Zn", "Zn", "Cu", "Cu", "Cu", "Cu", "Cu", "Cu", "Cu", "Cu", "Cu", "Cu", "Sn", "Sn", "Sn", "Sn", "Sn", "Sn", "Sn", "Sn", "Sn", "Sn"], "fractional_positions": [[0.0, 0.0, 0.0], [0.0, 0.0, 0.5], [0.83861, 0.16139, 0.25], [0.16139, 0.83861, 0.75], [0.62704, 0.5748, 0.20061], [0.37296, 0.4252, 0.79939], [0.4252, 0.37296, 0.29939], [0.5748, 0.62704, 0.70061], [0.18587, 0.19732, 0.8931], [0.81413, 0.80268, 0.1069], [0.80268, 0.81413, 0.6069], [0.19732, 0.18587, 0.3931], [0.20458, 0.79542, 0.25], [0.79542, 0.20458, 0.75], [0.76528, 0.45753, 0.46664], [0.23472, 0.54247, 0.53336], [0.54247, 0.23472, 0.03336], [0.45753, 0.76528, 0.96664], [0.0575, 0.378, 0.14773], [0.9425, 0.622, 0.85227], [0.622, 0.9425, 0.35227], [0.378, 0.0575, 0.64773]]}, "additives_sites": "One ordered arrangement, the lowest that the learned potential PET-MAD found on relaxing candidates. It also gave the starting volume.", "unused_percentage": "Where the design's additive is \"none\", nothing is added, and the percentage beside it has no effect.", "run_times": ["search of arrangements with the learned potential PET-MAD (22 atoms): 39 s on 16 vCPUs (Intel Xeon).", "r²SCAN relaxation of the cell, 2 runs (22 atoms): 125 to 276 s each on 16 vCPUs (AMD EPYC).", "r²SCAN bands in the DFT code (22 atoms): 75 s on 16 vCPUs (AMD EPYC)."]}